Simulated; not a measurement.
{"formula": "LiNbO3", "space_group": "R3c", "property": "core-level binding energy in X-ray photoemission", "of": {"line": "O 1s"}, "method": {"name": "HSE06 without the valence electrons' spin–orbit coupling, with a core electron taken out of one atom in a supercell of 80 atoms, and the valence electrons relaxed (ΔSCF)", "program": "dft", "known_error": "In our tests without moments, this calculation in HSE06 missed 25 measured lines of B to Ti by 0.45 eV on average, mostly on the low side."}, "notes": ["The hole leaves the supercell charged. The DFT code adds 0.45 eV for its periodic images, with the electrons' permittivity of 4.7 to 5.0 that it gives in r²SCAN.", "Counted from the valence band's top, an energy tells as much of that top as of the atom's charge, and a spectrum that is counted from the Fermi level would lie higher.", "The energies are the calculation's own, with no measured line to set their scale. In the supercell, the DFT code's search for a lower state of the electrons was off. Satellites, vibrations and surfaces are left out.", "The remaining notes are on the crystal's structure and ground state.", "In a wide-gap oxide of Ti, V, Nb, Ta, Mo or W, the gap in r²SCAN is typically 0 to 15% below the measured edge of absorption, by our tests."], "values": {"binding_energy_from_the_valence_band_top_eV": 526.08, "counted_from": "the valence band's top"}, "structure": {"cell": {"a": 5.137, "c": 13.885}, "sites": [["Li", "6a", 0, 0, 0], ["Nb", "6a", 0, 0, 0.2178], ["O", "18b", 0.0448, 0.3436, 0.2808]], "relaxed_in": "r²SCAN", "starting_structure": "a measured one from the Crystallography Open Database"}, "ground_state": {"method": "r²SCAN", "program": "dft", "energy_above_hull_meV_per_atom": 0, "magnetic_order": "none"}, "notes_on_the_results": {"notes": ["The same calculation in plain r²SCAN gives 527.46 eV. Part of that difference is the core's own, and alike in all of the element's crystals."]}, "run_times": {"this_property": ["HSE06 single point (10 atoms, 72 k-points): 13 s on 16 vCPUs (AMD EPYC).", "r²SCAN DFPT permittivity and Born charges with their ground state (10 atoms, 108 k-points, 108-point k-mesh for the density and further k-points of its own for the field's response): 10 s on 4 vCPUs (AMD EPYC).", "pydefect, image-charge correction: 3 s on 4 vCPUs (Intel Xeon).", "HSE06 ΔSCF core-level binding energy from a ground state and a spin-polarised core-hole run (80 atoms, 9 k-points): 16 min on 32 vCPUs (AMD EPYC).", "r²SCAN single point (10 atoms, 72 k-points): 4 s on 4 vCPUs (AMD EPYC).", "r²SCAN ΔSCF core-level binding energy from a ground state and a spin-polarised core-hole run (80 atoms, 9 k-points): 85 s on 16 vCPUs (AMD EPYC).", "Together these used 9.1 vCPU-hours."]}}